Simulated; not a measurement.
{"formula": "K3BAs2", "space_group": "C2/c", "property": "point defect", "of": {"defect": "B on As's site"}, "method": {"name": "HSE06 supercell at one k-point, with the atoms held where r²SCAN+rVV10 left them after a search in PBEsol, and corrected for its size", "program": "VASP 6.6.1, with our DFT code for the band gap and the permittivities, and pydefect 0.10.1 for the correction", "known_error": "This sort of defect wasn't checked systematically, but donors' levels deeper than 0.1 eV were 0.3 eV from measured ones on average, and anion vacancies' 0.5 eV; it binds localised holes less deeply than our study in r²SCAN, by up to 2 eV in the widest gaps."}, "notes": ["Charges from +2 to −2 were calculated, in a supercell of 48 atoms whose images lie 10.5 Å apart. There, at one mean-value k-point, away from Γ, VASP relaxed 14 defect structures with PBEsol, and then, with r²SCAN+rVV10, the best at each charge that the defect held. A relaxation stops, often at its first step in the second functional, once it is predicted to gain under 4 meV more in the first or 8 meV in the second, and that gain is counted. One that runs out of steps may have up to 50 meV left. The size correction (after Kumagai and Oba) uses a static permittivity of 6.6 to 11.4 by axis.", "Each charge's spin was chosen at a k-point that splits degenerate levels, and in PBEsol unless another came close there, so a higher one may be the true one. Only the nearest neighbours are listed, so longer bonds may be left out.", "The remaining notes are on the crystal's structure and ground state.", "The gap in r²SCAN+rVV10 is typically 20 to 30% too narrow, by our tests."], "structure": {"cell": {"a": 9.483, "b": 8.987, "c": 9.194, "beta": 111.88}, "sites": [["K", "4e", 0, 0.1475, 0.25], ["K", "8f", 0.2025, 0.4467, 0.982], ["B", "4e", 0, 0.7838, 0.25], ["As", "8f", 0.1324, 0.2214, 0.6424]], "relaxed_in": "r²SCAN+rVV10", "starting_structure": "a calculated one from the Materials Project"}, "values": {"host_band_gap_eV": 2.1, "stable_charges": [0, -1], "transition_levels": [{"charges": "0/-1", "above_valence_band_eV": 1.52, "below_conduction_band_eV": 0.58}]}, "ground_state": {"method": "r²SCAN+rVV10", "program": "our DFT code", "energy_above_hull_meV_per_atom": 0, "magnetic_order": "none"}, "notes_on_the_results": {"notes": ["VASP then ran HSE06 on four of the defect's structures and on the perfect cell, with the atoms held. Those are the states that were stable in r²SCAN or might become so, and the hybrid hasn't tested any other charge. The valence-band top is the perfect cell's highest level, moved by r²SCAN's step from its k-point to the true top, and the gap of 2.1 eV is HSE06's by our DFT code.", "As the Fermi level rises through the gap, the defect's charge goes from 0 to −1. (0/−1) lies 1.52 eV above the valence-band top and 0.58 eV below the conduction-band bottom. No positive state was found to be stable in the gap.", "Counting from the valence-band top, the study from r²SCAN+rVV10's energies, in the same gap, has (0/−1) unsettled at 1.25 eV. That study's energy at a charge of −1 isn't plain r²SCAN's, whose self-interaction tends to spread a carrier. The trapped hole's energy is taken from its orbital, as calculated in the same structure without that carrier.", "At a charge of −1, with one unpaired electron and 72% of the atoms' spin on two B and one As, it has 1 B at 1.55 Å, where As had 1 B at 1.87 Å. At a charge of 0, with two unpaired electrons and 67% of the atoms' spin on one B and one As, it has 1 B at 1.58 Å, where As had 1 B at 1.87 Å.", "With self-interaction taken out, the study in r²SCAN traps a hole 2.50 eV from the valence-band top, at a charge of −1. Methods can differ by half an eV or more on such a carrier, even on one structure."]}, "run_times": {"this_property": ["Our DFT code, r²SCAN single point, 2 runs (12 atoms): 8 s (32 k-points) and 21 s (128 k-points) on 4 vCPUs (AMD EPYC).", "Our DFT code, r²SCAN single point with band energies (12 atoms, 32 k-points, bands at 72 k-points): 10 s on 16 vCPUs (AMD EPYC).", "Our DFT code, r²SCAN single point with band energies, 2 runs (12 atoms, 32 k-points): 11 s (bands at 15 k-points) and 15 s (bands at 21 k-points) on 4 vCPUs (AMD EPYC).", "Our DFT code, HSE06 single point with band energies (12 atoms, 45 k-points, bands at 4 k-points): 2.8 min on 16 vCPUs (AMD EPYC).", "Our DFT code, r²SCAN single point with band energies (12 atoms, 75 k-points, bands at 4 k-points): 11 s on 4 vCPUs (AMD EPYC).", "Our DFT code, r²SCAN DFPT Γ-point phonons, permittivity and Born charges with their ground state (12 atoms, 45 k-points, further k-points of its own for the field's response): 36 s on 16 vCPUs (AMD EPYC).", "pydefect, finite-size charge corrections, 23 runs: 2 to 4 s each on 4 vCPUs, summing to 55 s.", "Its runs, timed or not, include those on the perfect crystal, and the semilocal search for the defect's structures."]}}